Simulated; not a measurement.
{"formula": "Fe2O3", "space_group": "R-3c", "property": "magnetic ordering temperature, exchange couplings and magnons", "method": {"name": "r²SCAN linear response, with a classical Monte Carlo", "program": "The DFT code and UppASD 6.0.2"}, "notes": ["The spins are turned slightly, with all the electrons free to relax, and the energy is mapped on E = −Σ J e·e over pairs of unit vectors, so a positive J favours parallel spins.", "The magnons are from linear spin-wave theory without anisotropy.", "The response leaves out the U with which the crystal was relaxed.", "The Curie–Weiss temperature is much rougher than an ordering temperature, and can have the wrong sign where couplings compete.", "A coupling's neighbours are the number of such pairs that an atom of its first site has, on average.", "With the same couplings, quantum spins S would have mean-field and Curie–Weiss temperatures (S + 1)/S times as large as these classical ones.", "The remaining notes are on the crystal's structure and ground state.", "In our tests on oxides, the gap in r²SCAN with a U missed measured ones by 0.5 eV on average, and was about as often too wide as too narrow.", "r²SCAN+U can choose the wrong magnetic order, or give one to a crystal that really has none."], "structure": {"cell": {"a": 5.048, "c": 13.784}, "sites": [["Fe", "12c", 0, 0, 0.145], ["O", "18e", 0.3055, 0, 0.25]], "relaxed_in": "r²SCAN+U (U = 2.5 eV on Fe)", "starting_structure": "a measured one from the Crystallography Open Database"}, "values": {"neel_temperature_K": 986, "mean_field_temperature_K": 1240, "curie_weiss_temperature_K": -1200, "model_keeps_the_order": true, "magnon_bandwidth_meV": 142, "fastest_magnon_speed_km_per_s": 44, "slowest_magnon_speed_km_per_s": 36, "mean_spins_with_what_they_induce_μB": {"Fe": 4.63}, "chief_couplings": [{"pair": "Fe–Fe", "distance_Å": 2.9, "neighbours": 1, "spins": "opposed", "J_meV": -1.8}, {"pair": "Fe–Fe", "distance_Å": 2.98, "neighbours": 3, "spins": "parallel", "J_meV": 0.5}, {"pair": "Fe–Fe", "distance_Å": 3.37, "neighbours": 3, "spins": "opposed", "J_meV": -44.8}, {"pair": "Fe–Fe", "distance_Å": 3.71, "neighbours": 6, "spins": "opposed", "J_meV": -28.8}, {"pair": "Fe–Fe", "distance_Å": 4.0, "neighbours": 1, "spins": "parallel", "J_meV": -1.1}, {"pair": "Fe–Fe", "distance_Å": 5.05, "neighbours": 6, "spins": "parallel", "J_meV": 0.8}, {"pair": "Fe–Fe", "distance_Å": 6.44, "neighbours": 3, "spins": "parallel", "J_meV": -1.6}, {"pair": "Fe–Fe", "distance_Å": 6.44, "neighbours": 3, "spins": "parallel", "J_meV": 1.2}]}, "measured": ["The measured magnetic order is antiferromagnetic (quoted by Parkinson, arXiv:1602.06774, 2016).", "The measured Néel temperature is 955 K (quoted by Brok et al., Physical Review B, 2014).", "A real order can be non-collinear, or repeat over a longer distance than any of the few arrangements that are calculated.", "Measured: Curie-Weiss temperature -2000 K (hematite).", "Measured: Curie-Weiss temperature -2940 K (α, from susceptibility well above the Néel temperature).", "Measured: Néel temperature 950 K (α, to weak ferromagnet).", "Measured: Néel temperature 950 K (hematite (α)).", "Measured: Néel temperature 953 K (α, rhombohedral, canted sublattices)."], "ground_state": {"method": "r²SCAN+U", "program": "dft", "energy_above_hull_meV_per_atom": 0, "magnetic_order": "antiferromagnetic"}, "notes_on_the_results": {"notes": ["In this calculation it is an insulator.", "All of one atom's couplings add up to: Fe +319 meV. In such a sum each counts as positive where it favours this order. The model fades them out between 7 and 14 Å, and each sum is of the faded ones, though the chief couplings are given whole. In the model, parallel spins lie 314 meV per spin above this order, with the structure held.", "In the model this order is stable against every small turn, so no spiral, canting or other order lies lower.", "The response is on a k-mesh of 216 points, with a smearing of 0.05 eV.", "For Cr, Mn, Fe and Ni, r²SCAN's couplings are usually too strong (judging by Alaei et al., arXiv:2504.15764). Classical spins order too low, which partly hides that in the temperature."]}, "run_times": {"this_property": ["r²SCAN single point (10 atoms, 162 k-points, spin-polarised, light settings): 14 s on 4 vCPUs (Intel Xeon).", "r²SCAN single point with exchange couplings (10 atoms, 6×6×6 k-mesh, spin-polarised): 2.6 min on 4 vCPUs (Intel Xeon).", "UppASD, classical Heisenberg Monte Carlo temperature scan with the model's ground state and spin waves (4 spins and 952 couplings per cell, supercells of some thousands of spins): 2.7 min on 2 vCPUs (AMD EPYC).", "Together these used 17 vCPU-minutes."]}}